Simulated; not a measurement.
{"formula": "Y2ScAlC", "space_group": "P4/mmm", "property": "plasma frequency and Fermi velocity", "method": {"name": "r²SCAN", "program": "The DFT code and BoltzTraP2 26.3.1", "known_error": "In our tests on 28 metals, its plasma frequencies missed the measured ones by 13% in the median and were mostly too high, most of all in the magnets Fe and FeSn, at 1.7 and 2.6 times the measured."}, "notes": ["BoltzTraP2 interpolated the bands from 3045 irreducible k-points. The sums over the Fermi surface are at 300 K, without spin–orbit coupling. The plasma frequency is Drude's, unscreened. All electrons are taken to have one mean free path λ, which isn't calculated. Correlations that make electrons heavier are left out."], "caution": "Some of these results are doubtful; see the notes after them.", "values": {"plasma_frequency_eV": 1.05, "rms_fermi_velocity_1e5_m_per_s": 2.76, "resistivity_times_mean_free_path_1e-16_ohm_m2": 133, "lowest_plasma_frequency_eV": 0.83, "highest_plasma_frequency_eV": 1.39, "resistivity_times_mean_free_path_along_best_axis_1e-16_ohm_m2": 78.6, "resistivity_times_mean_free_path_along_worst_axis_1e-16_ohm_m2": 204}, "structure": {"cell": {"a": 4.884, "c": 4.534}, "sites": [["Y", "2e", 0, 0.5, 0.5], ["Sc", "1a", 0, 0, 0], ["Al", "1c", 0.5, 0.5, 0], ["C", "1b", 0, 0, 0.5]], "relaxed_in": "r²SCAN", "starting_structure": "a calculated one from the Alexandria database"}, "ground_state": {"method": "r²SCAN", "program": "dft", "energy_above_hull_meV_per_atom": 16, "magnetic_order": "none"}, "notes_on_the_results": {"notes": ["The plasma frequency is 0.83 eV in the ab plane and 1.39 along c, with a root mean square of 1.05. On their own k-mesh, these sums have 0.12 states per eV and atom at the Fermi level.", "The resistivity times λ is 204 × 10⁻¹⁶ Ω m² in the ab plane and 78.6 along c, with a harmonic mean of 133.", "In this method it has few carriers, whose number rests on a slight overlap of the bands, so these figures are only rough."]}, "run_times": {"this_property": ["r²SCAN single point with band energies, 6 runs (5 atoms, 384 k-points): from 9 s (bands at 189 k-points) to 13 s (bands at 320 k-points) on 4 vCPUs (AMD EPYC), summing to 66 s.", "r²SCAN single point with band energies, 3 runs (5 atoms, 384 k-points): from 6 s (bands at 448 k-points) to 15 s (bands at 3,045 k-points) on 16 vCPUs (AMD EPYC), summing to 30 s.", "BoltzTraP2, band interpolation and Boltzmann transport, 5 runs (5 atoms, 4 bands): from 2 s (75 irreducible k-points) to 73 s (3,045 irreducible k-points) on 4 vCPUs (AMD EPYC), summing to 90 s.", "Together these used 18 vCPU-minutes."]}}